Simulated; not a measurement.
{"reaction": "[Ge(C₃H₂O₄)(OH)₃(H₂O)]⁻ + C₃H₄O₄ ⇌ [Ge(C₃H₂O₄)₂(OH)(H₂O)]⁻ + 2 H₂O", "what": "Exchange of hydroxide, oxide or water for C₃H₄O₄, to give Ge(IV) with 2 × malonate, at a net charge of −1", "ligand": {"name": "malonate", "as_a_neutral_molecule": "C₃H₄O₄", "SMILES_without_its_movable_protons,_and_with_its_donors_numbered": "[O-:1]C(=[O:2])CC([O-:3])=[O:4]"}, "about": "An equilibrium in water at 25 °C and infinite dilution, of the sort that decides what wet etches, cleans and polishes dissolve and keep in solution. A complex here has one central atom, and is given in its lowest form found, with whatever number of bound waters that has. Ions and ligands are crossed to fill series, so many of these species would really precipitate, polymerise or react further, or form too slowly to be seen, and none of that is considered.", "series": ["Exchange of hydroxide, oxide or water for C₃H₄O₄, to give M(IV) with 2 × malonate, at a net charge of −1", "Exchange of hydroxide, oxide or water for L, with a charge of 0, to give Ge(IV) with 2 × L, at a net charge of −1", "Exchange of hydroxide, oxide or water for C₃H₄O₄, to give Ge(IV) with n × malonate, at a net charge of −1", "Exchange of hydroxide, oxide or water for C₃H₄O₄, to give Ge(IV) with 2 × malonate, at a net charge of q"], "method": {"solvent": "There are two models of the water, both inside a continuum. The fuller one gives each solute 12 explicit outer waters, beyond any that are bound to its centre. The other has no outer waters. The continuum has no hydrogen bonds, and hydrates small or highly charged ions too weakly, so without outer waters a reaction that neutralises charge is often too favourable by many powers of ten.", "structures": "The learned potential OrbMol-v2, with a cheap continuum and corrections from DFT, searched the number of bound waters, the donors, the protons' places, the shape and the conformation. The lowest forms were then relaxed in B3LYP-D4 by PySCF, in C-PCM water with SMD's radii, with def2-SVP on H to F, def2-TZVP on heavier atoms (less the main groups' f functions), and diffuse functions on N, chalcogens and halogens. They were ranked by their free energy in ωB97M-V, the main method, less 8 kJ/mol for each bound water, which is our estimate of its gain from outer waters. The lowest was given outer waters, as were any close second and any likely form with one or two more bound waters, which may last only among outer ones. The lowest of those was then taken, by that method and the potential's vibrations, or by DFT's own where those were in doubt. It's used in every method. The model with no outer waters uses the form from which that cluster was begun, which needn't be its own lowest. Except under its clusters, a species is described below as it is with no outer waters.", "outer_waters": "The learned potential searched about 250 arrangements of the outer waters on that form, and B3LYP-D4 relaxed the whole of the likeliest cluster in which the solute keeps its protons and ligands. Its vibrations are from one-sided differences of DFT's forces, less the potential's estimate of their anharmonic error. A solute X has the chemical potential of X(H₂O)₁₂, less that of (H₂O)₁₂ at a twelfth of the liquid's concentration. One minimum so stands for the liquid's many arrangements. Bound waters may come off as it relaxes, which leaves more than 12 outer ones, and those further ones are subtracted at water's own chemical potential. The solute's conformation isn't searched again among the waters, so it may keep an inner hydrogen bond that they would really open. A free ligand, or an ion with only water's ligands, usually has the mean of two or three independent searches. Any CCSD(T) value with outer waters is ωB97M-V's, plus what CCSD(T) changes in the reaction without them, in which each proton is for this counted as H₃O⁺ less H₂O. There is none if a species has another form among the waters.", "free_energies": "All methods share the terms for nuclear motion: a rigid rotor with B3LYP-D4's unscaled harmonic vibrations, from differences of its forces, with Grimme's free-rotor entropy for modes under about 100 cm⁻¹. Small imaginary wavenumbers, which waters' nearly free turns often give, count as real. The terms include the spin's multiplicity and the symmetry number, which for a complex and its clusters is that of its donors on the nearest ideal polyhedron, halved if it's chiral and its ligand isn't. A linear complex has the whole molecule's, if that is larger. Other forms, conformers and orbital degeneracy aren't counted. Solutes are at 1 mol/L, and water is the pure liquid.", "open_forms": "Where one of the free ligand's lowest forms was closed by a hydrogen bond from an acidic OH, its open conformers were searched too, and the lowest was also given outer waters, unless it lay far higher.", "energies": "Final energies are single points by PySCF, in the def2-TZVPD basis with density fitting, in SMD's continuum of water at 25 °C, with SMD18's radii for Br and I and at least 2 Å for each metal. Elements past Kr have def2's scalar-relativistic core potentials, and there is no other relativity, no spin–orbit coupling and no counterpoise correction. The second continuum is C-PCM, with 1.2 times the van der Waals radii (1.32 Å for H, and at least 2.4 Å for metals) and no surface tensions. The values in a vacuum are on the same structures. There most ions with two or more negative charges don't bind their last electrons, which only the basis holds in.", "water": "With outer waters, a water molecule's chemical potential is the step from (H₂O)₁₂ to (H₂O)₁₃, by the means of about 16 searches of each. Without them, it's that of one molecule in the continuum, at 55.34 mol/L.", "properties": "Charges, spins and Wiberg's bond orders are of ωB97M-V's orbitals in SMD, in intrinsic atomic orbitals that are built on the free atoms' Hartree–Fock orbitals. The frontier levels are that calculation's too, where the lowest empty one is often a diffuse state, and the dipole is about the centre of mass.", "tests": "Of 464 species that were searched again with twice the starts, 13 came out over 14 kJ/mol lower with outer waters, which is 2.5 powers of ten in a constant, and 13 as much higher. The largest fall was 25 kJ/mol. Of 925 searches of outer waters on ions that had several, 1 ended over 25 kJ/mol above their middle one, or the lower of two. Such a stray is left out, but wouldn't be noticed in a complex with a ligand, which nearly always has only one. In 189 reactions with no outer waters, ωB97M-V/def2-QZVPPD was 2.9 kJ/mol from the main method on average (4.2% of their free energies' mean size). In 189 reactions with no outer waters, ωB97M-V by Psi4 was 0.9 kJ/mol from the main method on average (1.3% of their free energies' mean size).", "runs": "The runs below include those on rival forms, whose warnings needn't apply to the forms that are used."}, "results": [{"model": "with 12 outer waters", "equation": "[Ge(C₃H₂O₄)(OH)₃(H₂O)]⁻ + C₃H₄O₄ ⇌ [Ge(C₃H₂O₄)₂(OH)(H₂O)]⁻ + 2 H₂O", "known_error": "We found too few measured constants of this sort to check it. As a rough guide, this is the check of our binding constants. Against 553 binding constants that were measured, or follow from measured constants, ωB97M-V's values with 12 outer waters were 2.5 powers of ten off on average (50% of their mean size), with a mean error of +1.8.", "scatter": "Independent searches of one solute's outer waters scatter by about 6 kJ/mol, which here is a standard deviation of about 1.5 in the value.", "log₁₀ K of exchange": {"ωB97M-V": 6.2, "PBE0-D3(BJ)": 6.6, "r²SCAN-D4": 4.8}, "agreement": "The 3 methods agree in sign, and span 1.8, or 29% of ωB97M-V's value. They share the structures and the model of the water, whose errors aren't in that spread."}, {"model": "with no outer waters", "equation": "[Ge(C₃H₂O₄)(OH)₃(H₂O)]⁻ + C₃H₄O₄ ⇌ [Ge(C₃H₂O₄)₂(OH)(H₂O)]⁻ + 2 H₂O", "known_error": "We found too few measured constants of this sort to check it. As a rough guide, this is the check of our binding constants. Against 553 binding constants that were measured, or follow from measured constants, ωB97M-V's values with no outer waters were 9.3 powers of ten off on average (185% of their mean size), with a mean error of +9.3.", "log₁₀ K of exchange": {"ωB97M-V": 5.9, "PBE0-D3(BJ)": 6.5, "r²SCAN-D4": 6.1, "LC-ωPBE-D3(BJ)": 7.0}, "agreement": "The 4 methods agree in sign, and span 1.1, or 19% of ωB97M-V's value. They share the structures and the model of the water, whose errors aren't in that spread.", "in_another_continuum": {"ωB97M-V in C-PCM": 5.8}}], "free_energy's_parts_kJ_per_mol": {"ωB97M-V energy in a vacuum": -35.3, "ωB97M-V SMD solvation": 3.7, "B3LYP-D4 nuclear motion, with spin and symmetry": -2.2, "total with no outer waters": -33.8, "ωB97M-V change to the model with outer waters": -1.4, "total with 12 outer waters": -35.2}, "species": [{"species": "[Ge(C₃H₂O₄)(OH)₃(H₂O)]⁻", "spin": "singlet", "coordination_number": 6, "shape": "distorted octahedral", "opposite_each_other": ["H₂O and OH", "OH and carboxyl O of C₃H₂O₄", "OH and carboxyl O of C₃H₂O₄"], "bonds_to_the_centre": [{"donor": "carboxyl O of C₃H₂O₄", "B3LYP-D4_lengths_Å": [1.937, 1.945], "ωB97M-V_bond_orders": [0.48, 0.47]}, {"donor": "OH", "B3LYP-D4_lengths_Å": [1.831, 1.834, 1.835], "ωB97M-V_bond_orders": [0.66, 0.66, 0.66]}, {"donor": "H₂O", "B3LYP-D4_lengths_Å": [2.273], "ωB97M-V_bond_orders": [0.24]}], "ωB97M-V_charges_e": {"Ge": 1.69, "C₃H₂O₄": -1.29, "OH, on average": -0.52, "H₂O": 0.16}, "most_positive_proton": {"on": "O", "ωB97M-V_charge_e": 0.43, "B3LYP-D4_bond_length_Å": 0.971}, "ωB97M-V_levels_eV": {"highest filled": -10.093, "lowest empty": 0.687}, "ωB97M-V_dipole_D": 7.1, "ωB97M-V_SMD_solvation_energy_kJ_per_mol": -293.7, "B3LYP-D4_zero_point_energy_kJ_per_mol": 314.8, "symmetry_number": 1, "searched": {"relaxations by the learned potential": 440, "constitutions ranked by DFT": 35, "forms that DFT began to relax": 14}, "other_forms": [{"form": "[Ge(C₃H₂O₄)(OH)₃]⁻", "spin": "singlet", "shape": "trigonal bipyramidal", "donors": {"carboxyl O of C₃H₂O₄": 2, "OH": 3}, "free_energy_above_it_with_no_outer_waters_kJ_per_mol": {"ωB97M-V": -14.3, "PBE0-D3(BJ)": -19.9, "r²SCAN-D4": -13.2, "LC-ωPBE-D3(BJ)": -20.4}}], "forms_compared_with_outer_waters": {"about": "Each is from its own search, and as DFT left it. Their free energies are by ωB97M-V and the learned potential's vibrations, and are unsure by about 10 kJ/mol. ", "forms": [{"form": "[Ge(C₃H₂O₄)(OH)₃(H₂O)]⁻", "spin": "singlet", "shape": "octahedral", "donors": {"carboxyl O of C₃H₂O₄": 2, "OH": 3, "H₂O": 1}, "free_energy_kJ_per_mol": 0}, {"form": "[Ge(C₃H₂O₄)(OH)₃]⁻", "spin": "singlet", "shape": "trigonal bipyramidal", "donors": {"carboxyl O of C₃H₂O₄": 2, "OH": 3}, "free_energy_kJ_per_mol": 4}]}, "its_clusters_with_outer_waters": [{"hydrogen_bonds_given_to_the_outer_waters": 5, "hydrogen_bonds_taken_from_them": 7, "ωB97M-V_charge_on_them_e": -0.21, "B3LYP-D4_bonds_to_the_centre_Å": {"carboxyl O of C₃H₂O₄": [1.942, 1.947], "OH": [1.851, 1.851, 1.851], "H₂O": [2.067]}, "ωB97M-V_chemical_potential_less_that_with_no_outer_waters_kJ_per_mol": -12.0}]}, {"species": "C₃H₄O₄", "spin": "singlet", "the_ligands'_movable_protons_are_on": {"carboxyl O": 2}, "most_positive_proton": {"on": "O", "ωB97M-V_charge_e": 0.434, "B3LYP-D4_bond_length_Å": 0.977}, "ωB97M-V_most_negative_donor's_charge_e": -0.59, "ωB97M-V_levels_eV": {"highest filled": -10.992, "lowest empty": 0.852}, "ωB97M-V_dipole_D": 4.01, "ωB97M-V_SMD_solvation_energy_kJ_per_mol": -56.5, "B3LYP-D4_zero_point_energy_kJ_per_mol": 200.4, "symmetry_number": 1, "searched": {"relaxations by the learned potential": 352, "constitutions ranked by DFT": 2, "forms that DFT began to relax": 8}, "other_forms": [{"form": "C₃H₄O₄", "spin": "singlet", "the_ligands'_movable_protons_are_on": {"carboxyl O": 2}, "conformation": "closed by a hydrogen bond from an acidic OH to another of its oxygens", "free_energy_above_it_with_no_outer_waters_kJ_per_mol": {"ωB97M-V": -3.6, "PBE0-D3(BJ)": -7.9, "r²SCAN-D4": -8.0, "LC-ωPBE-D3(BJ)": -5.3}}], "forms_compared_with_outer_waters": {"about": "Each is from its own search, and as DFT left it. Their free energies are by ωB97M-V and the learned potential's vibrations, and are unsure by about 10 kJ/mol. ", "forms": [{"form": "C₃H₄O₄", "spin": "singlet", "the_ligands'_movable_protons_are_on": {"carboxyl O": 2}, "free_energy_kJ_per_mol": 0}, {"form": "C₃H₄O₄", "spin": "singlet", "the_ligands'_movable_protons_are_on": {"carboxyl O": 2}, "conformation": "closed by a hydrogen bond from an acidic OH to another of its oxygens", "free_energy_kJ_per_mol": 7}]}, "its_clusters_with_outer_waters": [{"hydrogen_bonds_given_to_the_outer_waters": 2, "hydrogen_bonds_taken_from_them": 4, "ωB97M-V_charge_on_them_e": 0.11, "ωB97M-V_chemical_potential_less_that_with_no_outer_waters_kJ_per_mol": 4.6}, {"hydrogen_bonds_given_to_the_outer_waters": 2, "hydrogen_bonds_taken_from_them": 5, "ωB97M-V_charge_on_them_e": 0.05, "ωB97M-V_chemical_potential_less_that_with_no_outer_waters_kJ_per_mol": -3.6}, {"hydrogen_bonds_given_to_the_outer_waters": 2, "hydrogen_bonds_taken_from_them": 3, "ωB97M-V_charge_on_them_e": 0.13, "ωB97M-V_chemical_potential_less_that_with_no_outer_waters_kJ_per_mol": 4.9}]}, {"species": "[Ge(C₃H₂O₄)₂(OH)(H₂O)]⁻", "spin": "singlet", "coordination_number": 6, "shape": "octahedral", "opposite_each_other": ["H₂O and carboxyl O of C₃H₂O₄", "OH and carboxyl O of C₃H₂O₄", "carboxyl O of C₃H₂O₄ and carboxyl O of C₃H₂O₄"], "bonds_to_the_centre": [{"donor": "carboxyl O of C₃H₂O₄", "B3LYP-D4_lengths_Å": [1.893, 1.894, 1.902, 1.912], "ωB97M-V_bond_orders": [0.52, 0.52, 0.52, 0.51]}, {"donor": "OH", "B3LYP-D4_lengths_Å": [1.809], "ωB97M-V_bond_orders": [0.7]}, {"donor": "H₂O", "B3LYP-D4_lengths_Å": [2.064], "ωB97M-V_bond_orders": [0.35]}], "ωB97M-V_charges_e": {"Ge": 1.7, "C₃H₂O₄, on average": -1.22, "OH": -0.49, "H₂O": 0.24}, "most_positive_proton": {"on": "O", "ωB97M-V_charge_e": 0.45, "B3LYP-D4_bond_length_Å": 0.974}, "ωB97M-V_levels_eV": {"highest filled": -10.238, "lowest empty": 0.705}, "ωB97M-V_dipole_D": 7.55, "ωB97M-V_SMD_solvation_energy_kJ_per_mol": -285.0, "B3LYP-D4_zero_point_energy_kJ_per_mol": 393.4, "symmetry_number": 0.5, "searched": {"relaxations by the learned potential": 308, "constitutions ranked by DFT": 28, "forms that DFT began to relax": 9}, "other_forms": [{"form": "[Ge(C₃H₂O₄)(C₃H₃O₄)(OH)₂]⁻", "spin": "singlet", "shape": "trigonal bipyramidal", "donors": {"carboxyl O of C₃H₂O₄": 2, "carboxyl O of C₃H₃O₄": 1, "OH": 2}, "the_ligands'_movable_protons_are_on": {"carboxyl O": 1}, "free_energy_above_it_with_no_outer_waters_kJ_per_mol": {"ωB97M-V": 7.5, "PBE0-D3(BJ)": -2.4, "r²SCAN-D4": 3.5, "LC-ωPBE-D3(BJ)": 4.3}}, {"form": "[Ge(C₃H₂O₄)₂(OH)]⁻", "spin": "singlet", "shape": "trigonal bipyramidal", "donors": {"carboxyl O of C₃H₂O₄": 4, "OH": 1}, "free_energy_above_it_with_no_outer_waters_kJ_per_mol": {"ωB97M-V": 8.0, "PBE0-D3(BJ)": 1.6, "r²SCAN-D4": 9.2, "LC-ωPBE-D3(BJ)": 3.2}}], "B3LYP-D4_harmonic_wavenumbers_cm⁻¹": "44 48 56 85 110 117 126 148 191 196 215 230 249 254 264 289 290 304 319 357 369 373 436 448 455 457 537 561 567 641 642 643 722 741 746 815 818 942 957 961 968 970 985 989 1170 1176 1288 1300 1308 1313 1356 1381 1385 1391 1561 1674 1676 1701 1718 3054 3055 3167 3169 3710 3788 3798", "B3LYP-D4_atoms_Å": "Ge 0.000 0.000 0.000; O -0.640 0.020 -1.801; C 0.058 -0.163 -2.895; O -0.484 -0.164 -3.995; C 1.548 -0.408 -2.761; C 2.276 0.439 -1.734; O 1.697 0.636 -0.576; O 3.387 0.900 -1.972; H 1.666 -1.460 -2.443; H 2.028 -0.295 -3.738; O 0.341 -3.975 -0.364; C -0.155 -2.854 -0.324; O 0.586 -1.798 -0.092; C -1.637 -2.653 -0.583; C -2.359 -1.620 0.265; O -1.750 -0.492 0.533; O -3.499 -1.830 0.666; H -1.728 -2.316 -1.631; H -2.153 -3.615 -0.498; O 0.437 0.300 1.729; O -0.676 1.949 -0.073; H 1.340 0.648 1.795; H -1.358 2.123 -0.746; H -1.022 2.280 0.775", "forms_compared_with_outer_waters": {"about": "Each is from its own search, and as DFT left it. Their free energies are by ωB97M-V and the learned potential's vibrations, and are unsure by about 10 kJ/mol. ", "forms": [{"form": "[Ge(C₃H₂O₄)₂(OH)(H₂O)]⁻", "spin": "singlet", "shape": "octahedral", "donors": {"carboxyl O of C₃H₂O₄": 4, "OH": 1, "H₂O": 1}, "free_energy_kJ_per_mol": 0}, {"form": "[Ge(C₃H₂O₄)(C₃H₃O₄)(OH)₂]⁻", "spin": "singlet", "shape": "trigonal bipyramidal", "donors": {"carboxyl O of C₃H₂O₄": 2, "carboxyl O of C₃H₃O₄": 1, "OH": 2}, "the_ligands'_movable_protons_are_on": {"carboxyl O": 1}, "free_energy_kJ_per_mol": 37}]}, "its_clusters_with_outer_waters": [{"hydrogen_bonds_given_to_the_outer_waters": 3, "hydrogen_bonds_taken_from_them": 8, "ωB97M-V_charge_on_them_e": -0.19, "B3LYP-D4_bonds_to_the_centre_Å": {"carboxyl O of C₃H₂O₄": [1.903, 1.905, 1.913, 1.926], "OH": [1.818], "H₂O": [1.947]}, "ωB97M-V_chemical_potential_less_that_with_no_outer_waters_kJ_per_mol": -29.6}], "the_first_cluster's_B3LYP-D4_atoms_Å": "Ge 0.000 0.000 0.000; O -0.450 0.119 -1.869; C 0.342 0.031 -2.887; O -0.085 0.242 -4.031; C 1.782 -0.369 -2.666; C 2.474 0.273 -1.478; O 1.785 0.521 -0.402; O 3.676 0.535 -1.533; H 1.785 -1.457 -2.479; H 2.367 -0.184 -3.573; O 0.228 -3.945 -0.776; C -0.243 -2.816 -0.628; O 0.502 -1.833 -0.216; C -1.697 -2.556 -0.972; C -2.445 -1.520 -0.161; O -1.813 -0.493 0.311; O -3.663 -1.642 0.020; H -1.709 -2.198 -2.017; H -2.250 -3.501 -0.954; O 0.338 0.018 1.786; O -0.597 1.854 0.019; H 1.297 -0.123 2.002; H -1.472 2.014 -0.512; H -0.728 2.196 0.951; O -1.037 -1.965 3.141; H -0.562 -1.260 2.640; H -1.911 -2.005 2.727; O -4.780 0.919 0.080; H -4.862 1.239 0.991; H -4.429 0.003 0.165; O 2.918 -0.441 2.479; H 3.085 -0.246 3.414; H 3.583 0.096 1.979; O -5.140 -2.724 -2.144; H -4.661 -2.432 -1.343; H -4.625 -2.329 -2.881; O 4.742 0.980 0.986; H 4.378 0.890 0.073; H 4.693 1.928 1.181; O -3.613 -1.612 -4.222; H -4.125 -1.593 -5.045; H -3.352 -0.672 -4.059; O -2.725 0.963 -3.760; H -1.769 0.766 -3.927; H -2.998 1.554 -4.479; O -0.792 2.328 2.624; H -0.305 1.468 2.599; H -0.158 2.974 2.970; O -2.770 2.243 -1.269; H -2.745 1.804 -2.152; H -3.498 1.789 -0.777; O 0.592 -1.686 -5.915; H 0.442 -0.899 -5.346; H 0.302 -1.413 -6.799; O -1.343 -3.264 -4.564; H -0.685 -2.736 -5.064; H -2.114 -2.667 -4.454; O 3.034 -3.881 -0.704; H 2.051 -3.933 -0.712; H 3.327 -4.753 -1.008"}], "run_times": ["a search by a learned potential (OrbMol-v2, with a cheap continuum), with single points and forces by B3LYP-D4 in C-PCM water in PySCF, 3 runs (22 to 30 atoms): 296 to 1,107 s each on 16 vCPUs (AMD EPYC, Intel Xeon).", "relaxation of the likeliest forms by B3LYP-D4 in C-PCM water, in PySCF, 2 runs (19 atoms): 484 to 653 s each on 8 vCPUs (Intel Xeon).", "a search by a learned potential (OrbMol-v2, with a cheap continuum), with single points by B3LYP-D4 in C-PCM water in PySCF, 2 runs (3 to 11 atoms): 18 to 197 s each on 8 vCPUs (AMD EPYC).", "relaxation of the likeliest forms by B3LYP-D4 in C-PCM water, in PySCF, 3 runs (3 to 11 atoms): 17 to 144 s each on 4 vCPUs (AMD EPYC).", "vibrations by B3LYP-D4 in C-PCM water, in PySCF, 3 runs (3 to 11 atoms): 5 to 209 s each on 4 vCPUs (AMD EPYC).", "def2-TZVPD single points in PySCF, in four functionals in SMD water, and in ωB97M-V also in C-PCM and a vacuum, 12 runs (3 to 19 atoms): 11 to 548 s each on 4 vCPUs (AMD EPYC, Intel Xeon).", "vibrations by B3LYP-D4 in C-PCM water, in PySCF, 5 runs (16 to 24 atoms): 279 to 1,326 s each on 16 vCPUs (AMD EPYC, Intel Xeon).", "a search of outer waters by a learned potential (OrbMol-v2, with a cheap continuum), 10 runs (47 to 60 atoms): 694 to 1,313 s each on 32 vCPUs (AMD EPYC, Intel Xeon).", "relaxation with outer waters by B3LYP-D4 in C-PCM water, in PySCF, 8 runs (47 to 55 atoms): 398 to 1,086 s each on 16 vCPUs (AMD EPYC, Intel Xeon).", "def2-TZVPD single points in PySCF, in three functionals in SMD water, 4 runs (52 to 60 atoms): 752 to 1,315 s each on 32 vCPUs (AMD EPYC).", "vibrations with outer waters by B3LYP-D4 in C-PCM water, in PySCF, 10 runs (47 to 60 atoms): 1,520 to 3,352 s each on 32 vCPUs (AMD EPYC, Intel Xeon).", "a search by a learned potential (OrbMol-v2, with a cheap continuum), with single points and forces by B3LYP-D4 in C-PCM water in PySCF (11 atoms): 156 s on 8 vCPUs (AMD EPYC).", "def2-TZVPD single points in PySCF, in three functionals in SMD water, 6 runs (47 atoms): 655 to 1,094 s each on 16 vCPUs (AMD EPYC, Intel Xeon).", "relaxation of the likeliest forms by B3LYP-D4 in C-PCM water, in PySCF (27 atoms): 926 s on 16 vCPUs (AMD EPYC).", "def2-TZVPD single points in PySCF, in four functionals in SMD water, and in ωB97M-V also in C-PCM and a vacuum, 4 runs (21 to 27 atoms): 707 to 1,416 s each on 8 vCPUs (AMD EPYC, Intel Xeon).", "relaxation with outer waters by B3LYP-D4 in C-PCM water, in PySCF, 2 runs (60 atoms): 1,341 to 1,816 s each on 32 vCPUs (AMD EPYC)."]}